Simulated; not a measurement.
{"material": "amorphous Al₀.₅Ga₀.₅O₀.₉₁N₀.₃₉ on monolayer WS₂", "family": "amorphous insulators on monolayer channels", "design": {"channel": "WS2", "host": "Al", "guest": "Ga", "share": 0.5, "nitrogen": 0.3}, "what": "one periodic stack of amorphous Al₀.₅Ga₀.₅O₀.₉₁N₀.₃₉ and monolayer WS₂, with two interfaces", "formula": "Al31Ga31W12H8N26O58S24", "method": "A stack is periodic, with one perfect trigonal prismatic sheet of 12 formula units between the two faces of a film of the insulator. The film was melted and quenched alone by the learned potential PET-MAD, with every mass set to 25 u, and four hydrogens on each face, which extra anions balance (two H₂O in an oxide). Restraints kept it within 21 Å, the anions apart, and each hydrogen on an anion near its face. That potential, with D3's dispersion, laid the sheet on the film and set the stack's height. Then r²SCAN+rVV10 relaxed its atoms for up to about eight steps at Γ, and r²SCAN at one other k-point lined up the sheet and the film's middle by the potentials at their atoms. The insulator's edges are medians over 6 cells of the glass alone, which PET-MAD quenched and r²SCAN relaxed. They are from PBE0 with 1/ε∞ of exact exchange, in one snapshot of PET-MAD's zero-point and 300 K vibrations. The sheet is cut from the 2H crystal, as r²SCAN+rVV10 relaxes that. Its edges are the free sheet's in HSE06, each moved as spin–orbit coupling moves r²SCAN's. The code is our DFT code, but for the crystal, the spin–orbit shifts and the glass's ε∞, which are VASP's.", "check_against_measurements": {"summary": "This method failed its check, against 20 barriers for holes by photoemission on MoS₂ and WS₂ of one or more layers. A change of insulator was 1.31 eV off (root mean square), where 0.5 was allowed and predicting no change gives 1.28. The values were 1.0 eV off, and the worst, one each of TiO₂ and ZnO, 2.5 eV. Three changes of channel on silica were 0.95 eV off, against 0.57. Six conduction edges by internal photoemission were from 0.4 eV too low to 1.4 eV too high. These figures are from before hydrogen was tethered to the anions in the melt. The channel's gap, which the barrier for electrons subtracts, is unchecked, as are the density, the permittivity and the bonds.", "properties": {}}, "caveats": ["The barriers rest on the dipoles of the film's faces, which the potential and the assumed amount of hydrogen set, and the standard errors leave that out. The potential feels no long-range field, and nothing keeps a film unpolarised. So a stack's barriers are for the film's middle, between faces whose own can differ by 2 eV. An insulator that is grown on a sheet may meet it quite differently, and its screening of the sheet's gap isn't included.", "A stack has a gap if r²SCAN gives it over 0.3 eV at its one k-point. The others are averaged in, and the mean is unsound if they are the majority.", "By our own rule, a cell is partly crystallised if its cations' strongest Bragg peak is over half a perfect crystal's. Glassy ones have 0.15 to 0.4 of it, and some lie between.", "The hybrid's gaps of these glasses can miss those of real films by about 2 eV either way. Silica's is 9.9 eV against a measured 8.9 (Afanas'ev and Stesmans, 2000).", "The quick quench leaves defects in some films, such as molecules of water, or silicon with under four anions."], "against_photoemission": "This very pair wasn't compared. In the check's Al₂O₃ on monolayer WS₂, the barrier for holes is 0.32 eV above one group's measured value. Nitrogen moves the valence edge, and this design may miss by another amount.", "this_stack": {"electron_barrier_ev": 0.388, "hole_barrier_ev": 1.801, "r2scan_gap_at_one_k_point_ev": 2.172}, "mean_of_all_stacks": {"electron_barrier_ev": 0.538, "hole_barrier_ev": 1.65, "percent_with_a_gap": 100.0}, "partly_crystallised": false, "strongest_bragg_peak_of_the_cations": 0.279, "closest_pair_across_without_hydrogen": {"atoms": "S–O", "angstrom": 2.92}, "hydrogens_on_no_anion": 0, "oxygens_with_two_or_more_hydrogens": 0, "quench_ps": 14.7, "structure_from_learned_potential": {"lattice_angstrom": [[10.97, 0.0, 0.0], [-5.485, 9.5, 0.0], [0.0, 0.0, 26.806]], "sites_fractional": [["W", 0.1465, 0.6707, 0.0522], ["S", 0.8135, 0.3368, 0.9951], ["S", 0.8137, 0.3383, 0.1115], ["W", 0.3134, 0.0034, 0.053], ["S", 0.9799, 0.6704, 0.9941], ["S", 0.9803, 0.6697, 0.1109], ["W", 0.1463, 0.1694, 0.0534], ["S", 0.8146, 0.838, 0.9948], ["S", 0.813, 0.8355, 0.1113], ["W", 0.3143, 0.504, 0.0526], ["S", 0.9796, 0.1694, 0.9955], ["S", 0.9804, 0.1703, 0.1118], ["W", 0.4805, 0.8368, 0.0528], ["S", 0.1464, 0.5022, 0.9944], ["S", 0.1467, 0.5044, 0.1098], ["W", 0.4804, 0.3365, 0.0527], ["S", 0.1471, 0.0035, 0.995], ["S", 0.147, 0.0032, 0.1116], ["W", 0.6469, 0.67, 0.0524], ["S", 0.3134, 0.3364, 0.9952], ["S", 0.3138, 0.3375, 0.1112], ["W", 0.8137, 0.0035, 0.0535], ["S", 0.4805, 0.6704, 0.9942], ["S", 0.4808, 0.6702, 0.1107], ["W", 0.6468, 0.1702, 0.0532], ["S", 0.3145, 0.8377, 0.9945], ["S", 0.3128, 0.8366, 0.1107], ["W", 0.8137, 0.5039, 0.0528], ["S", 0.4801, 0.1694, 0.9946], ["S", 0.4799, 0.1704, 0.1112], ["W", 0.9807, 0.8366, 0.053], ["S", 0.6473, 0.5034, 0.9941], ["S", 0.6459, 0.5037, 0.1103], ["W", 0.9792, 0.3357, 0.0531], ["S", 0.6481, 0.0042, 0.995], ["S", 0.6466, 0.0033, 0.1115], ["Ga", 0.1437, 0.2868, 0.3945], ["Al", 0.3252, 0.5382, 0.4537], ["Al", 0.8154, 0.155, 0.8344], ["Al", 0.1371, 0.4738, 0.5627], ["N", 0.8817, 0.8278, 0.5016], ["Ga", 0.4439, 0.2557, 0.7937], ["Al", 0.2866, 0.6565, 0.6467], ["N", 0.8206, 0.8592, 0.6198], ["O", 0.5565, 0.579, 0.5972], ["O", 0.3534, 0.0896, 0.586], ["N", 0.2292, 0.2067, 0.6499], ["Al", 0.3863, 0.7659, 0.5422], ["Ga", 0.9224, 0.7675, 0.6607], ["O", 0.2184, 0.1721, 0.3692], ["N", 0.1744, 0.6457, 0.7007], ["Al", 0.7932, 0.3967, 0.524], ["Al", 0.1923, 0.1342, 0.303], ["O", 0.3298, 0.6928, 0.4279], ["O", 0.0209, 0.0546, 0.2859], ["Ga", 0.2453, 0.8961, 0.6077], ["O", 0.3145, 0.5744, 0.5258], ["O", 0.327, 0.4694, 0.3844], ["O", 0.4473, 0.9104, 0.7396], ["O", 0.5277, 0.3159, 0.3906], ["Al", 0.8332, 0.2114, 0.7175], ["O", 0.2071, 0.4751, 0.2188], ["N", 0.5008, 0.5226, 0.465], ["O", 0.228, 0.5172, 0.7948], ["O", 0.0061, 0.224, 0.8212], ["Al", 0.9457, 0.886, 0.5662], ["N", 0.8207, 0.0778, 0.5168], ["N", 0.7328, 0.7863, 0.2566], ["O", 0.9299, 0.7754, 0.3228], ["Al", 0.0558, 0.3746, 0.7827], ["O", 0.8225, 0.7696, 0.7928], ["O", 0.8226, 0.584, 0.6247], ["O", 0.3252, 0.1951, 0.4686], ["N", 0.0069, 0.9462, 0.7037], ["Ga", 0.3479, 0.1497, 0.4069], ["Al", 0.532, 0.1842, 0.6122], ["Al", 0.1996, 0.0593, 0.6925], ["Al", 0.2601, 0.8273, 0.7247], ["O", 0.122, 0.1637, 0.9046], ["Al", 0.4646, 0.347, 0.4928], ["O", 0.8722, 0.4109, 0.2812], ["Al", 0.3322, 0.4573, 0.2586], ["O", 0.3274, 0.5966, 0.2947], ["O", 0.1191, 0.0224, 0.8167], ["Al", 0.7197, 0.6044, 0.7562], ["N", 0.3583, 0.4443, 0.7126], ["N", 0.2694, 0.7463, 0.5909], ["Al", 0.3963, 0.3121, 0.6861], ["Al", 0.6367, 0.8231, 0.3773], ["O", 0.536, 0.3341, 0.6461], ["O", 0.2996, 0.2967, 0.2771], ["Al", 0.563, 0.9465, 0.6852], ["O", 0.7719, 0.5354, 0.2069], ["Ga", 0.8791, 0.9784, 0.4668], ["O", 0.6272, 0.3436, 0.4879], ["N", 0.2423, 0.4802, 0.6183], ["O", 0.9617, 0.4682, 0.7771], ["Ga", 0.6781, 0.5951, 0.2466], ["O", 0.2204, 0.871, 0.8818], ["Al", 0.6474, 0.517, 0.6358], ["Ga", 0.6902, 0.6913, 0.467], ["N", 0.7364, 0.1993, 0.775], ["O", 0.0668, 0.0713, 0.5641], ["O", 0.2299, 0.984, 0.3021], ["O", 0.2537, 0.937, 0.6767], ["Ga", 0.2549, 0.6659, 0.2404], ["Ga", 0.0049, 0.8791, 0.7697], ["O", 0.8592, 0.3705, 0.684], ["Al", 0.1472, 0.1867, 0.8413], ["Al", 0.9571, 0.7224, 0.472], ["Al", 0.3049, 0.841, 0.4448], ["Al", 0.8719, 0.9024, 0.2984], ["O", 0.6256, 0.6557, 0.3663], ["Ga", 0.5651, 0.7599, 0.2358], ["N", 0.1295, 0.6545, 0.3505], ["N", 0.7461, 0.022, 0.7051], ["Ga", 0.9726, 0.6311, 0.5787], ["Al", 0.9818, 0.5427, 0.7159], ["O", 0.693, 0.1383, 0.395], ["Al", 0.248, 0.1737, 0.5829], ["O", 0.1672, 0.8498, 0.7745], ["O", 0.7863, 0.9614, 0.3455], ["Ga", 0.8579, 0.3227, 0.618], ["N", 0.6775, 0.853, 0.4444], ["Ga", 0.6352, 0.9428, 0.4982], ["O", 0.4302, 0.0861, 0.8159], ["O", 0.3837, 0.9959, 0.4018], ["Al", 0.2446, 0.9615, 0.8279], ["Al", 0.3821, 0.4924, 0.5745], ["Ga", 0.6737, 0.8153, 0.8064], ["O", 0.8054, 0.4314, 0.3711], ["O", 0.4962, 0.5569, 0.2281], ["O", 0.3717, 0.3363, 0.5522], ["O", 0.9939, 0.3026, 0.3535], ["N", 0.4347, 0.8114, 0.2244], ["N", 0.0477, 0.818, 0.5996], ["O", 0.0752, 0.3061, 0.5365], ["O", 0.6476, 0.4246, 0.7836], ["Ga", 0.6256, 0.7767, 0.6114], ["O", 0.8734, 0.5857, 0.5171], ["O", 0.1477, 0.4031, 0.4484], ["N", 0.49, 0.7586, 0.6618], ["Ga", 0.7868, 0.6218, 0.3577], ["O", 0.1364, 0.7938, 0.4639], ["O", 0.4362, 0.8954, 0.4947], ["Ga", 0.7026, 0.3147, 0.4256], ["Ga", 0.687, 0.3355, 0.3106], ["N", 0.8, 0.2936, 0.8673], ["O", 0.3566, 0.179, 0.7303], ["O", 0.6703, 0.4962, 0.3063], ["O", 0.0328, 0.2943, 0.7222], ["O", 0.6945, 0.2847, 0.5789], ["Ga", 0.9682, 0.2649, 0.4757], ["Ga", 0.927, 0.5535, 0.2337], ["Ga", 0.3775, 0.4749, 0.7869], ["N", 0.6729, 0.966, 0.832], ["O", 0.8194, 0.6544, 0.4255], ["Al", 0.5305, 0.0272, 0.3612], ["O", 0.6545, 0.6014, 0.693], ["N", 0.3307, 0.3164, 0.8233], ["Ga", 0.3078, 0.6637, 0.3565], ["O", 0.8507, 0.3416, 0.4701], ["O", 0.5476, 0.0602, 0.6447], ["N", 0.5558, 0.642, 0.7774], ["Ga", 0.8742, 0.9945, 0.6727], ["O", 0.8982, 0.6489, 0.7227], ["N", 0.5552, 0.1424, 0.3073], ["O", 0.921, 0.1899, 0.6254], ["Al", 0.9544, 0.148, 0.5658], ["O", 0.4968, 0.8487, 0.3545], ["Ga", 0.9858, 0.4661, 0.3413], ["Ga", 0.774, 0.3668, 0.8083], ["N", 0.9686, 0.1363, 0.4257], ["N", 0.9679, 0.4608, 0.571], ["Ga", 0.4975, 0.4744, 0.3927], ["Ga", 0.1038, 0.7777, 0.3059], ["Ga", 0.5654, 0.0294, 0.7914], ["O", 0.5631, 0.8128, 0.5528], ["Ga", 0.5037, 0.6372, 0.7083], ["Al", 0.8532, 0.1324, 0.375], ["N", 0.1052, 0.7006, 0.2412], ["Ga", 0.1808, 0.3493, 0.6735], ["H", 0.1885, 0.4499, 0.184], ["H", 0.4475, 0.8705, 0.1937], ["H", 0.3297, 0.017, 0.2968], ["H", 0.5592, 0.1038, 0.2732], ["H", 0.2374, 0.5875, 0.7699], ["H", 0.8252, 0.3369, 0.9017], ["H", 0.2903, 0.8955, 0.9068], ["H", 0.2013, 0.2272, 0.9244]]}, "structure_after_r2scan": {"lattice_angstrom": [[10.97, 0.0, 0.0], [-5.485, 9.5, 0.0], [0.0, 0.0, 26.806]], "sites_fractional": [["W", 0.1249, 0.684, 0.0552], ["S", 0.7913, 0.3496, 0.9973], ["S", 0.7925, 0.3507, 0.1142], ["W", 0.2919, 0.017, 0.0562], ["S", 0.9585, 0.6839, 0.9967], ["S", 0.9588, 0.6831, 0.114], ["W", 0.1246, 0.1823, 0.0558], ["S", 0.7928, 0.8506, 0.997], ["S", 0.7913, 0.8492, 0.1142], ["W", 0.2921, 0.5172, 0.0554], ["S", 0.958, 0.1826, 0.9971], ["S", 0.9585, 0.1833, 0.1144], ["W", 0.4591, 0.85, 0.0557], ["S", 0.1248, 0.5165, 0.9968], ["S", 0.124, 0.5172, 0.1133], ["W", 0.4593, 0.3502, 0.0556], ["S", 0.1255, 0.0157, 0.9975], ["S", 0.1249, 0.0165, 0.1148], ["W", 0.6252, 0.683, 0.0551], ["S", 0.2924, 0.3503, 0.9977], ["S", 0.292, 0.3499, 0.114], ["W", 0.792, 0.0167, 0.0558], ["S", 0.4585, 0.6836, 0.9967], ["S", 0.4592, 0.6829, 0.1138], ["W", 0.6251, 0.1832, 0.0559], ["S", 0.2929, 0.8511, 0.9975], ["S", 0.2916, 0.8495, 0.1142], ["W", 0.7921, 0.5171, 0.0556], ["S", 0.4584, 0.1828, 0.9972], ["S", 0.459, 0.184, 0.1146], ["W", 0.959, 0.8499, 0.0559], ["S", 0.6254, 0.5163, 0.9967], ["S", 0.6253, 0.5171, 0.1137], ["W", 0.9579, 0.3491, 0.0554], ["S", 0.6256, 0.017, 0.9972], ["S", 0.6254, 0.0165, 0.1144], ["Ga", 0.1491, 0.2826, 0.394], ["Al", 0.3294, 0.5325, 0.4519], ["Al", 0.8218, 0.1534, 0.8342], ["Al", 0.1434, 0.4692, 0.5616], ["N", 0.8877, 0.8241, 0.5008], ["Ga", 0.4509, 0.2546, 0.7934], ["Al", 0.2939, 0.6539, 0.6458], ["N", 0.8279, 0.8565, 0.619], ["O", 0.5636, 0.5758, 0.5965], ["O", 0.3612, 0.0869, 0.5852], ["N", 0.2358, 0.2033, 0.6493], ["Al", 0.393, 0.7618, 0.541], ["Ga", 0.9292, 0.7656, 0.6601], ["O", 0.2201, 0.1622, 0.3684], ["N", 0.181, 0.6431, 0.6996], ["Al", 0.7983, 0.3926, 0.5231], ["Al", 0.1959, 0.1283, 0.3021], ["O", 0.3354, 0.689, 0.4261], ["O", 0.0252, 0.0489, 0.2841], ["Ga", 0.2518, 0.893, 0.6069], ["O", 0.3203, 0.5707, 0.5247], ["O", 0.332, 0.4566, 0.3853], ["O", 0.4537, 0.9072, 0.7393], ["O", 0.5346, 0.3113, 0.3898], ["Al", 0.8392, 0.2082, 0.7172], ["O", 0.2056, 0.4688, 0.2202], ["N", 0.5069, 0.5192, 0.4646], ["O", 0.236, 0.5168, 0.7928], ["O", 0.0125, 0.2231, 0.8202], ["Al", 0.9522, 0.8819, 0.5654], ["N", 0.8283, 0.0747, 0.5156], ["N", 0.7317, 0.7826, 0.2573], ["O", 0.9329, 0.7732, 0.3217], ["Al", 0.0637, 0.3736, 0.7817], ["O", 0.829, 0.7689, 0.7915], ["O", 0.829, 0.5802, 0.6242], ["O", 0.3311, 0.1926, 0.4672], ["N", 0.0136, 0.944, 0.703], ["Ga", 0.3533, 0.1458, 0.4056], ["Al", 0.5392, 0.1816, 0.6119], ["Al", 0.2063, 0.056, 0.6923], ["Al", 0.267, 0.8249, 0.7241], ["O", 0.1233, 0.1614, 0.904], ["Al", 0.4699, 0.343, 0.4923], ["O", 0.8748, 0.4064, 0.2805], ["Al", 0.3324, 0.452, 0.2596], ["O", 0.3285, 0.5913, 0.2958], ["O", 0.1258, 0.0204, 0.8169], ["Al", 0.7252, 0.6029, 0.7557], ["N", 0.3653, 0.4418, 0.7118], ["N", 0.2774, 0.7441, 0.59], ["Al", 0.403, 0.3093, 0.6856], ["Al", 0.6418, 0.8201, 0.3765], ["O", 0.5424, 0.3312, 0.6453], ["O", 0.3028, 0.2918, 0.2771], ["Al", 0.5707, 0.9442, 0.6852], ["O", 0.7683, 0.5289, 0.207], ["Ga", 0.8853, 0.9748, 0.4657], ["O", 0.6325, 0.34, 0.4872], ["N", 0.2498, 0.4775, 0.6173], ["O", 0.9681, 0.4651, 0.776], ["Ga", 0.6773, 0.5916, 0.2466], ["O", 0.2264, 0.8585, 0.878], ["Al", 0.6545, 0.5141, 0.6354], ["Ga", 0.6951, 0.6879, 0.4668], ["N", 0.7413, 0.1963, 0.7744], ["O", 0.074, 0.0674, 0.5633], ["O", 0.234, 0.9792, 0.2997], ["O", 0.26, 0.9339, 0.6758], ["Ga", 0.251, 0.6587, 0.2405], ["Ga", 0.0115, 0.8775, 0.7692], ["O", 0.8665, 0.3674, 0.6831], ["Al", 0.1526, 0.1851, 0.8408], ["Al", 0.9617, 0.7177, 0.4711], ["Al", 0.3108, 0.8379, 0.4443], ["Al", 0.8747, 0.8996, 0.2976], ["O", 0.629, 0.6521, 0.3662], ["Ga", 0.5609, 0.7549, 0.2399], ["N", 0.1324, 0.6538, 0.3481], ["N", 0.7535, 0.0183, 0.7052], ["Ga", 0.9773, 0.6265, 0.5781], ["Al", 0.9879, 0.5405, 0.7151], ["O", 0.6985, 0.1352, 0.3943], ["Al", 0.2548, 0.1701, 0.5824], ["O", 0.1737, 0.8491, 0.7732], ["O", 0.7917, 0.9596, 0.3451], ["Ga", 0.8645, 0.3188, 0.6172], ["N", 0.684, 0.8501, 0.4436], ["Ga", 0.6422, 0.9399, 0.4974], ["O", 0.4362, 0.0845, 0.8156], ["O", 0.3881, 0.9911, 0.401], ["Al", 0.2511, 0.9589, 0.8269], ["Al", 0.3895, 0.4894, 0.5733], ["Ga", 0.6814, 0.8164, 0.8046], ["O", 0.8111, 0.4282, 0.3705], ["O", 0.4953, 0.5544, 0.2292], ["O", 0.3774, 0.3324, 0.5514], ["O", 0.9996, 0.3002, 0.3523], ["N", 0.4314, 0.8078, 0.228], ["N", 0.0541, 0.8139, 0.5989], ["O", 0.0829, 0.3021, 0.5356], ["O", 0.6534, 0.423, 0.7831], ["Ga", 0.6328, 0.774, 0.6105], ["O", 0.8782, 0.5812, 0.5163], ["O", 0.1503, 0.4025, 0.4471], ["N", 0.4972, 0.7568, 0.6609], ["Ga", 0.7915, 0.6204, 0.3569], ["O", 0.1415, 0.7879, 0.4634], ["O", 0.4421, 0.8918, 0.4936], ["Ga", 0.7084, 0.3111, 0.425], ["Ga", 0.6906, 0.3327, 0.3109], ["N", 0.8057, 0.2921, 0.8665], ["O", 0.3629, 0.1767, 0.73], ["O", 0.6744, 0.4936, 0.3063], ["O", 0.0398, 0.2918, 0.7215], ["O", 0.7011, 0.281, 0.5781], ["Ga", 0.9742, 0.2624, 0.4749], ["Ga", 0.9241, 0.5476, 0.2332], ["Ga", 0.385, 0.474, 0.7862], ["N", 0.6789, 0.9645, 0.8321], ["O", 0.8242, 0.6516, 0.4246], ["Al", 0.5361, 0.0251, 0.3603], ["O", 0.6619, 0.5998, 0.6921], ["N", 0.336, 0.3145, 0.8225], ["Ga", 0.3121, 0.6692, 0.3551], ["O", 0.8549, 0.3368, 0.4695], ["O", 0.5567, 0.0589, 0.6446], ["N", 0.5632, 0.6416, 0.7762], ["Ga", 0.8823, 0.9936, 0.6717], ["O", 0.9046, 0.6464, 0.7219], ["N", 0.5595, 0.14, 0.3067], ["O", 0.9277, 0.1856, 0.6242], ["Al", 0.9618, 0.1442, 0.5646], ["O", 0.5026, 0.8472, 0.3532], ["Ga", 0.9904, 0.4631, 0.3399], ["Ga", 0.7809, 0.3649, 0.8072], ["N", 0.9749, 0.1337, 0.4248], ["N", 0.9746, 0.4571, 0.5702], ["Ga", 0.505, 0.4701, 0.3928], ["Ga", 0.1051, 0.7759, 0.3035], ["Ga", 0.5706, 0.0275, 0.7916], ["O", 0.5699, 0.8089, 0.5515], ["Ga", 0.5105, 0.6345, 0.7071], ["Al", 0.8595, 0.1309, 0.3741], ["N", 0.1027, 0.6955, 0.239], ["Ga", 0.1879, 0.3464, 0.6726], ["H", 0.1816, 0.4349, 0.1865], ["H", 0.4483, 0.8742, 0.1992], ["H", 0.334, 0.0119, 0.2945], ["H", 0.5646, 0.1028, 0.2724], ["H", 0.2441, 0.5857, 0.7673], ["H", 0.8398, 0.343, 0.8993], ["H", 0.2857, 0.8848, 0.9068], ["H", 0.1873, 0.2396, 0.9242]]}, "definitions": "The barrier for holes is the channel's valence edge less the insulator's, and that for electrons is the insulator's conduction edge less the channel's. By our own rule, the glass's valence edge passes over one filled level for every 20 anions, which in oxides usually puts it 0.2 to 0.7 eV under the highest, and with nitrogen can put it further. Its conduction edge passes over up to as many empty levels that are spread over fewer than ten atoms.", "run_times": ["r²SCAN and HSE06 on the channel in our DFT code, 2 runs (3 to 12 atoms): 22 to 28 s each on 16 vCPUs (AMD EPYC, Intel Xeon).", "melt, quench and vibrations of the glass with PET-MAD, 6 runs (129 atoms): 1,003 to 2,839 s each on 4 vCPUs (AMD EPYC, Intel Xeon).", "r²SCAN relaxation of the glass in our DFT code, 6 runs (129 atoms): 113 to 293 s each on 16 vCPUs (AMD EPYC, Intel Xeon).", "levels of the glass in our DFT code, once with HSE06 and twice with dielectric-dependent PBE0, 6 runs (129 atoms): 234 to 451 s each on 16 vCPUs (AMD EPYC).", "melt and quench of the film with PET-MAD, 16 runs (154 atoms): 1,710 to 3,673 s each on 4 vCPUs (AMD EPYC, Intel Xeon).", "relaxation of the sheet on the film with PET-MAD and D3, 16 runs (190 atoms): 431 to 1,202 s each on 4 vCPUs (AMD EPYC, Intel Xeon).", "r²SCAN+rVV10 relaxation of the stack in our DFT code, 16 runs (190 atoms): 59 to 179 s each on 16 vCPUs (AMD EPYC, Intel Xeon)."]}